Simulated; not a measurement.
{"formula": "ScAuGe", "space_group": "P6_3mc", "property": "core-level shift in X-ray photoemission", "of": {"line": "Au 4f", "reference": "gold, in space group 225"}, "method": {"name": "r²SCAN without spin–orbit coupling, with a core electron lifted to the Fermi level on one atom in a supercell of 48 atoms, and the valence electrons relaxed (ΔSCF). Our own script subtracts the reference crystal's result", "program": "VASP 6.6.1", "known_error": "In our tests on 43 lines of metals it missed the measured shifts by 0.3 eV on average, and Pd's and Pt's in intermetallics were about 0.6 too high."}, "notes": ["A positive shift is a higher binding energy than the reference's. The initial-state part is from the level's depth in the ground state, and the screening part is positive where the hole is screened less well than in the reference. Satellites, vibrations and surfaces are left out.", "The level's depth is from the crystal's own cell, and the screening part from two runs of the supercell with the same settings, with the hole and without. There the hole's atom is a species of its own, and the others may have softer PAW files.", "The reference was calculated at its measured structure."], "structure": {"cell": {"a": 4.324, "c": 6.914}, "sites": [["Sc", "2a", 0, 0, 0], ["Au", "2b", "1/3", "2/3", 0.1949], ["Ge", "2b", "1/3", "2/3", 0.7979]], "relaxed_in": "r²SCAN", "starting_structure": "a measured one from the Crystallography Open Database"}, "values": {"binding_energy_from_the_fermi_level_eV": 85.75, "binding_energy_shift_eV": 1.75, "initial_state_part_eV": 1.7, "screening_part_eV": 0.05, "counted_from": "the Fermi level", "reference_counted_from": "the Fermi level"}, "ground_state": {"method": "r²SCAN", "program": "our DFT code", "energy_above_hull_meV_per_atom": 0, "magnetic_order": "none"}, "run_times": {"this_property": ["VASP, r²SCAN ground state with its core levels, 2 runs: 14 s (1 atom, 23×23×23 k-mesh) and 49 s (6 atoms, 1,008 k-points) on 16 vCPUs (AMD EPYC).", "VASP, r²SCAN ΔSCF core-level binding energy from a ground state and a core-hole run, 2 runs: 2.1 min (27 atoms, 4×4×4 k-mesh) and 36 min (48 atoms, 48 k-points) on 16 vCPUs.", "Together these used 10 vCPU-hours.", "Its runs, timed or not, include those on its reference."]}}